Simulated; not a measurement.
{"series": "Mo(PhEt)2* → Mo(cyclo[C(CHCH3)CHCHCHCHCH])(PhEt)* + H* (PhEt is ethylbenzene, C8H10) on Mo(321)", "what_changes": "the layer that covers the face", "about": "These values are gathered from the members' own records, and the series may have further members that aren't given here. A pair of members is compared in the methods that have both. The methods disagree on it if two put it in opposite orders, each by more than any stated margin, and it's otherwise too close to tell if one is within that margin. Signs are counted likewise. A percentage is null where the mean size is within the margin. Agreement between methods doesn't show that they're right.", "quantities": [{"quantity": "the top above the free molecule, in eV", "methods_and_checks": ["Plane-wave PAW DFT. rev-vdW-DF2 made the structures and vibrations, from starts that learned potentials proposed, and r²SCAN+rVV10, optB88-vdW and RPBE are single points on those structures. optB88-vdW is close kin to rev-vdW-DF2, so their agreement shows little. RPBE has no dispersion, so it binds large fragments too weakly, to the slab and to each other. A star marks what is adsorbed. Energies are electronic, with no zero-point energy unless they say so. PET-MAD ran with D3 dispersion. A covered cell keeps its whole layer, and no barrier to getting through that is counted. Against 15 barriers of small molecules on Ru, Rh, Ir and NiAl, derived from measurements (three are those of functionals that match molecular beams, one of them RPBE), the mean absolute error was 0.41 eV (46% of the mean size) in rev-vdW-DF2, 0.50 (55%) in r²SCAN+rVV10, 0.35 (39%) in optB88-vdW and 0.16 (18%) in RPBE. On average rev-vdW-DF2 put the 7 from the gas 0.56 eV (77%) too low, the 5 splittings on the surface 0.29 eV (31%) too low and the 3 recombinations 0.28 eV (22%) too high. In rev-vdW-DF2, 29 differences between them of over 0.2 eV (0.87 on average) were 58% off, and 86% had the right sign. So rev-vdW-DF2 missed our pass mark (0.2 eV and 25%, with differences under 50% off and 85% right in sign). RPBE met it. Trends between faces are barely tested. No measured case had a halogen, a precursor or a large ligand, or was on Mo or a silicide. That check is of clean faces. Among spectators only two values were checked, water's binding among O on Ru and CO's barrier to burning among O on Rh (with 0.44 of a layer, against the measured 0.5), and the mean absolute error was 0.18 eV (20% of the mean size) in rev-vdW-DF2, 0.33 (37%) in r²SCAN+rVV10, 0.18 (21%) in optB88-vdW and 0.27 (30%) in RPBE. These are too few for a pass."], "members": [{"member": "none", "rev-vdW-DF2": -5.33, "r²SCAN+rVV10": -5.95, "optB88-vdW": -5.02, "RPBE": -2.12}, {"member": "PhEt*, 1 in the cell, or 0.6 a nm² (PhEt is ethylbenzene, C8H10)", "note": "Its own record lists doubts.", "rev-vdW-DF2": -5.0, "r²SCAN+rVV10": -5.6, "optB88-vdW": -4.75, "RPBE": -1.43}, {"member": "CO*, 9 in the cell, or 5.4 a nm²", "note": "Its own record lists doubts.", "rev-vdW-DF2": -3.48, "r²SCAN+rVV10": -3.74, "optB88-vdW": -3.5, "RPBE": 0.1}, {"member": "H*, 13 in the cell, or 7.8 a nm²", "note": "Its own record lists doubts.", "rev-vdW-DF2": -4.43, "r²SCAN+rVV10": -4.94, "optB88-vdW": -3.98, "RPBE": -0.77}, {"member": "O*, 13 in the cell, or 7.8 a nm²", "note": "Its own record lists doubts.", "rev-vdW-DF2": -1.94, "r²SCAN+rVV10": -2.52, "optB88-vdW": -1.82, "RPBE": 1.49}, {"member": "NH*, 15 in the cell, or 9.0 a nm²", "note": "Its own record lists doubts. ", "rev-vdW-DF2": 0.7, "r²SCAN+rVV10": 0.22, "optB88-vdW": 0.83, "RPBE": 4.5}], "agreement": {"margin": 0.05, "all methods but RPBE": {"on_each_member's_sign": {"agree": 6, "disagree": 0}, "on_each_pair's_order": {"agree": 15, "disagree": 0}}, "all methods": {"on_each_member's_sign": {"agree": 4, "disagree": 2}, "on_each_pair's_order": {"agree": 15, "disagree": 0}}, "r²SCAN+rVV10 against rev-vdW-DF2": {"on_each_member's_sign": {"agree": 6, "disagree": 0}, "on_each_pair's_order": {"agree": 15, "disagree": 0}, "mean_difference": -0.508, "mean_absolute_difference_as_percent_of_the_mean_size": 14.6, "mean_absolute_difference_in_changes_between_members_as_percent_of_their_mean_size": 5.5}, "optB88-vdW against rev-vdW-DF2": {"on_each_member's_sign": {"agree": 6, "disagree": 0}, "on_each_pair's_order": {"agree": 15, "disagree": 0}, "mean_difference": 0.207, "mean_absolute_difference_as_percent_of_the_mean_size": 6.1, "mean_absolute_difference_in_changes_between_members_as_percent_of_their_mean_size": 7.5}, "RPBE against rev-vdW-DF2": {"on_each_member's_sign": {"agree": 4, "disagree": 2}, "on_each_pair's_order": {"agree": 15, "disagree": 0}, "mean_difference": 3.54, "mean_absolute_difference_as_percent_of_the_mean_size": 101.8, "mean_absolute_difference_in_changes_between_members_as_percent_of_their_mean_size": 9.1}}}]}